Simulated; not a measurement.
{"formula": "NaYTe2", "space_group": "R-3m", "property": "orbital make-up of the electronic states", "method": {"name": "r²SCAN+rVV10, with Löwdin's projections of the states", "program": "our DFT code", "known_error": "In our tests on 61 crystals, our DFT code and VASP agreed within 0.05 eV on a centre and 1 point on a share nine times in ten, but another choice of orbitals often changes a share by 10 to 60% of itself, and typically moves a centre by 0.1 eV, or by 0.3 for an early metal's d and 0.7 for a metal's p."}, "notes": ["Our DFT code projects the states on free atoms' orbitals, made orthogonal by Löwdin's method, and our own script averages over energy, so counts and shares are approximate.", "A shell's centre is the mean energy of the middle 80% of its filled states, over all its element's atoms, and its marks are the means around their 10% and 90% points. Its count includes its share of the bonds, so a formally empty shell has one too.", "Energies are from the valence-band top, and states are counted down to −17 eV. A shell may have gaps between its marks, so its centre is a mean and needn't be a level. Weight in a distant band can pull a mark far out, and the centre too.", "The shares of the highest filled and the lowest empty state are means over any states that are degenerate with them. Those within 0.3 eV can differ, since a flatter band nearby can outweigh that state.", "The rest of the states lies in shells that aren't named, such as most elements' outer s, or in no orbital, as between the atoms. Most metals' empty p shells aren't projected on, so their neighbours' counts and shares take in part of that weight.", "The d shell of Y is wide enough to take in part of the neighbours' states, so its weight in the filled states can be too high.", "These states are calculated without spin–orbit coupling, which would split Te 5p.", "The remaining notes are on the crystal's structure and ground state.", "The gap in r²SCAN+rVV10 is typically 20 to 30% too narrow, by our tests.", "With spin–orbit coupling a gap in r²SCAN+rVV10 is usually too narrow, so it needn't be nearer the real one than the gap without."], "structure": {"cell": {"a": 4.402, "c": 22.268}, "sites": [["Na", "3a", 0, 0, 0], ["Y", "3b", 0, 0, 0.5], ["Te", "6c", 0, 0, 0.2452]], "relaxed_in": "r²SCAN+rVV10", "starting_structure": "a calculated one, made by putting other elements into a structure from the Materials Project or the Crystallography Open Database and relaxing it with the learned potential PET-OMat"}, "values": {"filled_shells": {"Y 4d": {"electrons_per_atom": 1.8, "centre_eV": null, "lower_mark_eV": null, "upper_mark_eV": -1.2}, "Te 5s": {"electrons_per_atom": 1.7, "centre_eV": -10.27, "lower_mark_eV": -10.6, "upper_mark_eV": -9.7}, "Te 5p": {"electrons_per_atom": 4.8, "centre_eV": -1.83, "lower_mark_eV": -3.1, "upper_mark_eV": -0.8}}, "shares_within_0.3_eV_of_the_valence_band_top_percent": {"Te 5p": 96, "Y 4d": 3, "the rest": 1}, "shares_within_0.3_eV_of_the_conduction_band_bottom_percent": {"Y 4d": 82, "Te 5p": 8, "the rest": 10}, "shares_of_the_highest_filled_state_percent": {"Te 5p": 99, "the rest": 1}, "shares_of_the_lowest_empty_state_percent": {"Y 4d": 83, "Te 5p": 6, "the rest": 10}}, "ground_state": {"method": "r²SCAN+rVV10", "program": "our DFT code", "energy_above_hull_meV_per_atom": 0, "magnetic_order": "none"}, "notes_on_the_results": {"notes": ["Part of Y 4d lies far down, among the s bands, which pull its lower mark down to −8.7 eV, and can pull its centre too, which comes out at −2.51 eV, so neither is given as a value."]}, "run_times": {"this_property": ["Our DFT code, r²SCAN+rVV10 single point with density of states (4 atoms, 7×7×7 k-mesh, 15×15×15 k-mesh for the density of states): 11 s on 16 vCPUs (Intel Xeon)."]}}